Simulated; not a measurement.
{"formula": "RbTeCl6", "space_group": "R-3m", "property": "magnetic ground state among collinear orders", "method": {"name": "r²SCAN+rVV10", "program": "dft", "known_error": "On oxides and halides that come out as metals without a U in our tests, it told rightly whether a magnet has a net moment or is an antiferromagnet in 25 of 44, and gave moments to 32 of 38 that have no magnetic order. Its competing phases and elements may have used any of our builds. Put on one zero, their energies agreed within 0.13 meV per atom in nine of ten, but about one magnetic run in fifty ended in another state."}, "notes": ["The values leave out spin–orbit coupling."], "caution": "Some of these results are doubtful; see the notes after them.", "structure": {"cell": {"a": 9.706, "c": 8.433}, "sites": [["Rb", "3a", 0, 0, 0], ["Te", "3b", 0, 0, 0.5], ["Cl", "18h", 0.1175, 0.8825, 0.6734]], "relaxed_in": "r²SCAN+rVV10", "starting_structure": "a calculated one from the Alexandria database"}, "values": {"magnetic_order": "none", "kind_of_order_is_decided_in_this_method": true, "net_moment_μB_per_formula_unit": 0.0}, "ground_state": {"method": "r²SCAN+rVV10", "program": "dft", "energy_above_hull_meV_per_atom": 38}, "notes_on_the_results": {"notes": ["The crystal's relaxation began in space group C2/m with 8 atoms in the primitive cell, and ended within 0.03 Å of the higher symmetry of space group R-3m.", "No moments survive from a start with parallel spins.", "By the formula's charges, its Te has a partly filled s shell, so in the real crystal those ions may split into two valences and open a gap. In our tests BaBiO₃, SrBiO₃ and BiO₂ were metals with one Bi site, but had gaps in lower forms with two."]}}